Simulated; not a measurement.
{"formula": "Y2OTe2", "space_group": "Ibam", "property": "spin–orbit splittings at the band edges", "method": {"name": "r²SCAN with spin–orbit coupling", "program": "dft", "known_error": "In our tests on 11 semiconductors with no atom heavier than tellurium, r²SCAN's split-off energies were typically 5% under the measured ones (in Carrier and Wei, arXiv:cond-mat/0403409), while its gaps are usually too narrow, and its spin splittings have had only one test against measurement (Sakano et al., arXiv:1205.3005)."}, "notes": ["The bands, and so the gap, were made self-consistent with spin–orbit coupling, with no atom moved.", "The crystal has an inversion, which with time reversal keeps every level twofold, so no band's spins are split.", "The ground state's gap with the coupling is from another run, whose band edges were sought in another way.", "Coordinates of k are in the reciprocal axes of the conventional cell.", "The remaining notes are on the crystal's structure and ground state.", "With spin–orbit coupling a gap in r²SCAN+rVV10 is usually too narrow, so it needn't be nearer the real one than the gap without."], "caution": "Some of these results are doubtful; see the notes after them.", "values": {"r²SCAN_gap_without_the_coupling_eV": 0.22, "r²SCAN_gap_with_the_coupling_eV": 0.08, "valence_top_at": "Γ", "conduction_bottom_at": "zone-boundary point k = (0, 1, 0)", "valence_spin_splitting_meV": 0, "valence_spin_splitting_coefficient_α_eV_Å": 0, "conduction_spin_splitting_meV": 0, "conduction_spin_splitting_coefficient_α_eV_Å": 0}, "structure": {"cell": {"a": 7.088, "b": 11.799, "c": 5.929}, "sites": [["Y", "8j", 0.1898, 0.0936, 0], ["O", "4a", 0, 0, 0.25], ["Te", "8j", 0.146, 0.354, 0]], "relaxed_in": "r²SCAN+rVV10", "starting_structure": "a calculated one from the Alexandria database"}, "ground_state": {"method": "r²SCAN+rVV10", "program": "dft", "energy_above_hull_meV_per_atom": 102, "magnetic_order": "none"}, "notes_on_the_results": {"notes": ["Without the coupling, the valence edge at Γ has three levels within 983 meV. With it, the second pair of levels there lies 483 meV lower than the first, and the third 1.32 eV lower. The closest fit to one threefold level has a split-off energy of 768 meV. That doesn't count as a value, since levels so far apart may be unrelated, and fit by chance.", "Without the coupling, the conduction edge isn't a threefold level that lies clear of the other bands, so it gets no split-off energy.", "The remaining notes are on the crystal's structure and ground state.", "In r²SCAN+rVV10, a gap as narrow as this crystal's is often half the real one, or less."]}, "run_times": {"this_property": ["r²SCAN single point, 2 runs (10 atoms): 7 s (48 k-points) and 14 s (160 k-points) on 4 vCPUs (Intel Xeon).", "r²SCAN single point with band energies (10 atoms, 120 k-points, bands at 102 k-points): 11 s on 16 vCPUs (AMD EPYC).", "r²SCAN single point with band energies (10 atoms, 120 k-points, bands at 8 k-points): 13 s on 4 vCPUs (Intel Xeon).", "r²SCAN+SOC single point with band energies (10 atoms, 72 k-points, with a search for the band edges over many further k-points): 13 s on 16 vCPUs (AMD EPYC).", "Together these used 8.7 vCPU-minutes."]}}